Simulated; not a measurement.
{"formula": "Pt6CuSb", "space_group": "P4/mmm", "property": "electric field gradients and quadrupole couplings", "method": {"name": "r²SCAN", "program": "dft", "known_error": "These runs use's own PAW data, which differ from the ground state's."}, "notes": ["The gradients are for atoms at rest. Vzz is the tensor's principal value of largest size. A coupling is the size of eQVzz/h, for the isotope's tabulated quadrupole moment Q (Stone, IAEA, INDC(NDS)-0833, 2021). A site's number counts its element's sites in the structure's order.", "Spin–orbit coupling is left out, which can move the gradients at and beside Pt and Sb. In our tests it moved some heavy elements' by next to nothing, and Bi's in Bi₂Se₃ by over half."], "caution": "Some of these results are doubtful; see the notes after them.", "values": {"sites": {"Pt1": {"Vzz_1e21_V_per_m2": -0.37, "asymmetry": 0.0, "Vzz_axis": "along c"}, "Pt2": {"Vzz_1e21_V_per_m2": -18.9, "asymmetry": 0.0, "Vzz_axis": "along c"}, "Pt3": {"Vzz_1e21_V_per_m2": -7.88, "asymmetry": 0.1, "Vzz_axis": "at right angles to c"}, "Cu": {"Vzz_1e21_V_per_m2": -0.18, "asymmetry": 0.0, "isotope": "63Cu", "quadrupole_coupling_size_MHz": 0.983, "highest_NQR_line_MHz": 0.491}, "Sb": {"Vzz_1e21_V_per_m2": 3.73, "asymmetry": 0.0, "isotope": "121Sb", "quadrupole_coupling_size_MHz": 49.0, "highest_NQR_line_MHz": 14.7}}}, "structure": {"cell": {"a": 3.942, "c": 7.978}, "sites": [["Pt", "1a", 0, 0, 0], ["Pt", "1b", 0, 0, 0.5], ["Pt", "4i", 0, 0.5, 0.2373], ["Cu", "1c", 0.5, 0.5, 0], ["Sb", "1d", 0.5, 0.5, 0.5]], "relaxed_in": "r²SCAN", "starting_structure": "a calculated one from the Alexandria database"}, "ground_state": {"method": "r²SCAN", "program": "dft", "energy_above_hull_meV_per_atom": 41, "magnetic_order": "none"}, "notes_on_the_results": {"notes": ["At Pt1, a coarser mesh of k-points changes the gradient by 8%.", "By Löwdin's projections in the DFT code, Pt1's d orbitals hold 8.95 electrons, and dxy + dx²−y² − (dxz + dyz)/2 − dz² is +0.13, with z along the axis of Vzz; Pt2's d orbitals hold 9.09 electrons, and dxy + dx²−y² − (dxz + dyz)/2 − dz² is −0.02, with z along the axis of Vzz; Pt3's d orbitals hold 9.02 electrons, and dxy + dx²−y² − (dxz + dyz)/2 − dz² is +0.08, with z along the axis of Vzz. These counts move charge from anions to cations, so they compare only between sites with like neighbours, and to about 0.03 electron. A positive imbalance makes Vzz more positive, but uneven p orbitals, which aren't counted, often outweigh it.", "The gradient at Pt1, Pt2 and Pt3 is what is left of large parts that cancel.", "At Cu and Sb, a coarser mesh of k-points may change the gradient by up to a quarter, or by 0.04 × 10²¹ V/m² where it is small.", "We haven't compared a gradient at Pt1, Pt2 and Pt3 with measurement, so the known error doesn't cover it."]}, "run_times": {"this_property": ["r²SCAN single point with electric field gradients (8 atoms, 3,150 k-points): 59 s on 4 vCPUs (Intel Xeon).", "r²SCAN single point with electric field gradients on a coarser k-mesh as a check (8 atoms, 1,536 k-points): 64 s on 4 vCPUs (Intel Xeon).", "r²SCAN single point (8 atoms, 810 k-points): 36 s on 4 vCPUs (Intel Xeon).", "Together these used 11 vCPU-minutes."]}}